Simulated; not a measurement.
{"formula": "La8ZnBi5", "space_group": "I-4", "property": "magnetic ground state among collinear orders", "method": {"name": "r²SCAN+rVV10", "program": "dft", "known_error": "On metals with no moment on V to Ni or in an f shell in our tests, it told rightly whether a magnet has a net moment or is an antiferromagnet in 4 of 7, gave moments to 7 of 18 that have no magnetic order, and made weak magnets' moments several times too large. Its competing phases and elements may have used any of our builds. Put on one zero, their energies agreed within 0.13 meV per atom in nine of ten, but about one magnetic run in fifty ended in another state."}, "notes": ["The moments are spins alone, and a site's is that within a sphere whose radius is about 0.4 of its atom's shortest bond.", "A label such as La1 counts that element's sites, in the structure's order.", "The values with spin–orbit coupling rest on a further run, with no atom moved and the spins started along c. All the others leave it out.", "The polarisation is averaged over about 0.1 eV."], "caution": "Some of these results are doubtful; see the notes after them.", "values": {"magnetic_order": "ferromagnetic", "kind_of_order_is_decided_in_this_method": false, "net_moment_μB_per_formula_unit": 1.6, "magnetisation_T": 0.04, "site_moments_μB": {"La1": 0.08, "La2": 0.09}, "spin_polarisation_at_fermi_level_percent": 17, "with_spin_orbit": {"net_spin_moment_μB_per_formula_unit": 1.43}, "without_it_on_the_same_k_points": {"net_spin_moment_μB_per_formula_unit": 0.01}, "list_of_orders": [{"order": "parallel spins", "energy_meV_per_magnetic_atom": 0}, {"order": "no moments", "energy_meV_per_magnetic_atom": 1.2}]}, "structure": {"cell": {"a": 9.707, "c": 9.904}, "sites": [["La", "8g", 0.0719, 0.3074, 0.9484], ["La", "8g", 0.0728, 0.1782, 0.299], ["Zn", "2a", 0, 0, 0], ["Bi", "2c", 0, 0.5, 0.25], ["Bi", "8g", 0.1189, 0.2515, 0.6225]], "relaxed_in": "r²SCAN+rVV10", "starting_structure": "a calculated one from the Alexandria database"}, "ground_state": {"method": "r²SCAN+rVV10", "program": "dft", "energy_above_hull_meV_per_atom": 47}, "notes_on_the_results": {"notes": ["By their coarse meshes of k-points, the list's energies can be several meV off.", "The magnetic order is undecided, since the lowest states are too close to rank with confidence. One of them has no moments, and the values are for another. DFT often gives a metal weak moments that the real one lacks, so this one's may not be real.", "No state is clearly lower than this one, of those found from eight collinear starts. The list's distances and energies, per La, are from rougher runs with fewer k-points, on the structure relaxed from parallel spins. With the full k-points, and relaxed only where that promised a gain, the best other state lies 1.0 meV per La higher. One rougher run, whose opposed spins are slight within the atomic spheres, ended 0.9 meV per La above parallel spins, and isn't counted among the other states.", "Its states at the Fermi level have no value with spin–orbit coupling, since the ground state and the further runs with it and without it don't all have the same net moment, which may or may not be the coupling's doing."]}}